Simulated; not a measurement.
{"material": "amorphous SiO₂/largely crystalline HfO₂ with an oxide layer of 75% Al and 25% Ge", "family": "dipole layers between amorphous silica and largely crystalline hafnia", "design": {"dopant": "Ge", "codopant": "Al", "share": 75}, "added_cations_1e14_per_cm2": {"Al": 5.44, "Ge": 1.81}, "method": "Learned potentials made this structure. NEP89 quenched the two films, and PET-MAD relaxed them, and then, with every mass set to 25 u, melted the middle of the stack at 5000 K, held it at 3200 K for 4.5 ps, cooled it to 1400 K in 9 ps and then to 100 K, and relaxed it. r²SCAN at 500 eV (PAW, Γ point, dipole correction) then relaxed it for up to 12 steps, towards 0.12 eV/Å. Atoms tagged 0 stayed where the potentials put them, and those tagged 2 moved as one body. The undoped stacks' and crystalline oxides' values were calculated beforehand in the DFT code, with the same PAW files. A threshold shift is the vacuum step of a blank, which is the same stack with a layer of HfO₂, less this stack's.", "check_against_measurements": "This method missed its check: for six elements, differences between mean shifts were 0.32 V off, where 0.25 was allowed and predicting no change gives 0.44. That supports a large change's direction, and not its size. The other quantities are unchecked. Measured with Al alone, in other stacks: +40 mV for each 10¹⁴/cm² (Suarez-Segovia et al., IEEE Electron Device Letters), and +0.12 V for 0.56 nm of its oxide (Zheng et al., IEEE Transactions on Electron Devices, 2022). No measured shift was compared for Ge.", "limits": "There is no silicon channel, gate metal or fixed charge, and the layer was put at the interface by hand. The potentials have no explicit long-range electrostatics. PET-MAD's energies favour large dipoles more than r²SCAN's do, so it probably exaggerates differences between layers. The slab's free faces can set its gap. The melt's height is fixed by an assumed volume for each oxide, which the added thickness mostly repeats.", "note": "This is one small glass. Its step scatters from glass to glass by 0.6 to 1.2 V, depending on the layer, so only the mean of many is a prediction. A state's shares are as the DFT code divides it among the atoms, and another division would give other shares.", "zero_of_the_shifts": "The blank only adds HfO₂ to HfO₂, which should shift nothing, yet its vacuum step lies 0.26 ± 0.05 V from that of the stack with no layer, for an unknown cause. So the zero of these shifts is unsure by about that much, and those from the blank were mostly more negative than the measured ones.", "threshold_shift_of_all_cells_V": {"mean": 0.224, "standard_error": 0.083, "cells": 125, "mean_from_the_stack_with_no_layer": 0.476}, "r2SCAN": {"vacuum_step_hafnia_less_silica_eV": -1.115, "slab_gap_eV": 4.289, "highest_filled_state_shares": {"Si": 0.0, "O": 0.95, "Hf": 0.04, "Ge": 0.0, "Al": 0.0}, "lowest_empty_state_shares": {"Si": 0.01, "O": 0.49, "Hf": 0.28, "Ge": 0.18, "Al": 0.03}, "threshold_shift_V": -0.511, "largest_force_left_eV_per_angstrom": 0.101, "dopants": {"Al": {"effective_coordination_number": 4.03, "oxygen_bond_angstrom": 1.786, "share_of_its_oxygens_on_Si": 0.26, "share_of_its_oxygens_on_Hf": 0.58}, "Ge": {"effective_coordination_number": 4.15, "oxygen_bond_angstrom": 1.771, "share_of_its_oxygens_on_Si": 0.25, "share_of_its_oxygens_on_Hf": 0.5}}, "Si_O_Si_bridges": 44, "oxygens_on_one_Si": 8, "O_O_bonds": 0}, "structure_from_the_learned_potentials": {"cell_angstrom": [10.5, 10.5, 28.0], "elements": "Si Si O O Si O O Si O Si Si Si O O O O Si Si O O O O Si O O O O O Si O Si O O O O O Si O Si O Si O O O O O O O O O Si O Si Si Si Si O Si O O O O O Si Si O O O O O O Si O O O O O O Hf O O O O O Hf O O Hf O Hf O O Hf O O O Hf Hf O Hf Hf O O Hf O O O O Hf Hf O Hf Hf Hf O O O O Hf O O O O O O O Hf O Hf Hf O O Hf O O O O Hf Hf Hf O Hf O O Ge O O Al Al O O Al O O O Al O O Ge O O Al O Al O", "tags": "100111101110010111010010101001011010100111000111111010001110000100111010112212212112222221111121121222211212222121211112221111112122212121211122111111111111111111111", "positions_angstrom": [[7.009, 6.313, 11.591], [10.06, 7.42, 6.128], [2.42, 7.739, 7.266], [3.511, 7.939, 9.586], [0.637, 1.082, 11.535], [0.783, 3.638, 9.252], [7.106, 6.12, 9.951], [6.4, 3.985, 6.674], [5.65, 10.084, 10.58], [4.435, 2.284, 13.445], [8.445, 2.338, 11.075], [7.18, 6.887, 5.821], [9.618, 8.591, 7.18], [4.492, 0.976, 12.459], [2.889, 2.609, 8.19], [0.67, 9.23, 9.559], [0.357, 5.066, 9.89], [7.963, 4.9, 9.278], [6.654, 5.325, 5.732], [1.382, 6.335, 9.75], [2.307, 5.9, 5.47], [6.117, 7.909, 5.091], [4.354, 4.746, 11.412], [0.992, 3.598, 6.664], [4.253, 4.287, 9.835], [8.722, 7.001, 5.262], [9.844, 7.558, 11.372], [6.251, 1.048, 8.238], [8.091, 9.01, 7.544], [4.088, 3.535, 12.445], [3.432, 8.661, 8.116], [1.832, 0.837, 10.439], [1.141, 1.811, 12.863], [0.709, 1.144, 8.112], [8.001, 3.648, 10.283], [4.889, 4.062, 7.244], [9.786, 6.138, 12.254], [2.571, 5.163, 7.945], [4.986, 8.916, 5.716], [1.856, 8.099, 11.669], [1.503, 0.057, 9.041], [0.066, 10.091, 11.932], [0.806, 8.001, 5.224], [0.138, 6.085, 6.889], [6.625, 2.439, 6.093], [6.667, 10.23, 13.241], [7.678, 1.103, 10.418], [8.29, 5.567, 12.24], [10.012, 1.994, 10.869], [9.47, 5.476, 9.174], [2.567, 7.056, 10.577], [2.778, 10.134, 8.109], [0.407, 8.738, 11.119], [1.266, 2.675, 7.999], [3.678, 4.028, 8.31], [6.469, 0.862, 6.613], [3.281, 5.988, 11.561], [5.3, 10.095, 12.182], [8.065, 2.381, 12.602], [7.447, 4.266, 7.873], [7.717, 10.283, 6.557], [4.834, 8.659, 7.322], [3.55, 8.438, 5.029], [6.76, 0.168, 9.544], [1.484, 5.181, 6.719], [7.299, 7.582, 7.307], [0.614, 0.904, 15.505], [7.72, 9.454, 9.039], [7.842, 2.625, 17.303], [5.354, 0.035, 5.688], [4.484, 8.799, 12.624], [2.321, 7.546, 5.651], [8.019, 10.265, 17.009], [7.589, 4.435, 19.285], [3.502, 4.479, 22.92], [5.948, 7.974, 22.967], [7.618, 0.934, 19.309], [6.267, 6.222, 21.155], [7.384, 0.974, 21.435], [2.065, 6.203, 17.574], [3.546, 6.218, 20.959], [1.624, 7.623, 15.352], [2.4, 8.052, 19.276], [8.801, 9.721, 20.958], [7.385, 4.473, 21.441], [8.755, 7.974, 22.916], [3.501, 0.974, 22.91], [2.136, 7.971, 21.437], [5.943, 0.969, 22.96], [1.242, 4.287, 17.452], [4.907, 0.982, 19.101], [2.488, 10.048, 14.105], [8.976, 9.682, 18.809], [4.948, 5.836, 17.21], [8.749, 0.976, 22.912], [5.824, 2.277, 14.266], [1.229, 8.049, 17.477], [10.049, 6.221, 22.544], [7.39, 6.038, 17.367], [2.136, 4.473, 21.441], [4.801, 9.719, 22.539], [6.266, 2.724, 21.153], [1.021, 9.722, 21.157], [6.386, 1.088, 17.701], [2.396, 0.949, 19.319], [5.946, 4.469, 22.971], [2.428, 2.611, 17.373], [8.795, 2.727, 20.959], [4.798, 6.22, 22.547], [2.133, 0.974, 21.44], [3.546, 2.73, 20.96], [8.879, 6.329, 18.807], [7.387, 7.971, 21.441], [3.849, 2.778, 18.899], [1.017, 6.221, 21.15], [10.106, 4.64, 18.729], [4.844, 7.874, 18.705], [9.0, 9.347, 14.369], [9.053, 2.812, 18.874], [8.753, 4.479, 22.917], [3.549, 9.719, 20.954], [1.016, 2.722, 21.15], [2.414, 9.77, 17.352], [10.357, 9.708, 17.068], [2.391, 4.37, 19.291], [10.16, 0.971, 18.988], [1.189, 0.964, 17.646], [7.715, 8.057, 19.244], [10.048, 9.721, 22.546], [3.674, 6.17, 18.852], [0.698, 7.969, 22.967], [0.692, 0.974, 22.968], [4.798, 2.722, 22.546], [4.891, 4.554, 19.34], [0.696, 4.47, 22.967], [10.31, 2.72, 17.109], [3.505, 7.972, 22.909], [3.873, 9.698, 18.808], [10.047, 2.722, 22.544], [5.74, 7.7, 16.797], [5.706, 5.429, 11.943], [3.11, 8.282, 14.017], [6.272, 9.72, 21.147], [8.795, 6.224, 20.958], [1.856, 1.137, 14.286], [8.535, 1.456, 15.042], [1.143, 4.672, 15.559], [8.299, 6.148, 15.797], [7.255, 1.436, 13.749], [7.067, 7.777, 12.271], [3.23, 2.167, 14.553], [0.543, 6.235, 15.206], [5.419, 9.808, 17.263], [8.562, 4.524, 15.3], [10.196, 6.474, 13.742], [8.918, 2.99, 15.928], [4.436, 7.972, 15.39], [9.869, 6.672, 16.571], [9.325, 10.396, 15.684], [0.185, 4.995, 11.511], [7.235, 7.49, 15.194], [7.508, 8.602, 13.757], [5.432, 2.94, 17.549], [6.141, 4.607, 18.032], [10.208, 7.94, 18.873]]}, "structure_after_r2SCAN": {"cell_angstrom": [10.5, 10.5, 28.0], "elements": "Si Si O O Si O O Si O Si Si Si O O O O Si Si O O O O Si O O O O O Si O Si O O O O O Si O Si O Si O O O O O O O O O Si O Si Si Si Si O Si O O O O O Si Si O O O O O O Si O O O O O O Hf O O O O O Hf O O Hf O Hf O O Hf O O O Hf Hf O Hf Hf O O Hf O O O O Hf Hf O Hf Hf Hf O O O O Hf O O O O O O O Hf O Hf Hf O O Hf O O O O Hf Hf Hf O Hf O O Ge O O Al Al O O Al O O O Al O O Ge O O Al O Al O", "tags": "100111101110010111010010101001011010100111000111111010001110000100111010112212212112222221111121121222211212222121211112221111112122212121211122111111111111111111111", "positions_angstrom": [[6.902, 6.386, 11.496], [10.06, 7.42, 6.128], [2.42, 7.739, 7.266], [3.468, 7.944, 9.586], [0.518, 1.125, 11.444], [0.779, 3.654, 9.248], [7.005, 6.15, 9.865], [6.4, 3.985, 6.674], [5.499, 10.077, 10.478], [4.286, 2.321, 13.374], [8.33, 2.351, 11.033], [7.18, 6.887, 5.821], [9.618, 8.591, 7.18], [4.342, 1.059, 12.329], [2.889, 2.609, 8.19], [0.648, 9.243, 9.496], [0.308, 5.074, 9.873], [7.896, 4.916, 9.275], [6.654, 5.325, 5.732], [1.314, 6.351, 9.691], [2.307, 5.9, 5.47], [6.117, 7.909, 5.091], [4.273, 4.796, 11.387], [0.992, 3.598, 6.664], [4.232, 4.295, 9.828], [8.722, 7.001, 5.262], [9.726, 7.602, 11.196], [6.251, 1.048, 8.238], [8.091, 9.01, 7.544], [3.981, 3.614, 12.434], [3.432, 8.661, 8.116], [1.774, 0.859, 10.422], [0.963, 1.934, 12.746], [0.709, 1.144, 8.112], [7.852, 3.653, 10.259], [4.889, 4.062, 7.244], [9.667, 6.228, 12.138], [2.571, 5.163, 7.945], [4.986, 8.916, 5.716], [1.734, 8.107, 11.628], [1.5, 0.062, 9.025], [-0.045, 10.13, 11.838], [0.806, 8.001, 5.224], [0.138, 6.085, 6.889], [6.625, 2.439, 6.093], [6.486, 10.31, 13.114], [7.524, 1.078, 10.5], [8.184, 5.629, 12.119], [9.878, 1.991, 10.731], [9.409, 5.46, 9.173], [2.477, 7.075, 10.539], [2.778, 10.134, 8.109], [0.308, 8.775, 11.038], [1.266, 2.675, 7.999], [3.678, 4.028, 8.31], [6.469, 0.862, 6.613], [3.171, 6.002, 11.518], [5.123, 10.156, 12.076], [7.988, 2.46, 12.566], [7.447, 4.266, 7.873], [7.717, 10.283, 6.557], [4.834, 8.659, 7.322], [3.55, 8.438, 5.029], [6.695, 0.148, 9.537], [1.484, 5.181, 6.719], [7.299, 7.582, 7.307], [0.416, 1.065, 15.376], [7.701, 9.466, 9.037], [7.548, 2.815, 17.11], [5.354, 0.035, 5.688], [4.298, 8.875, 12.53], [2.321, 7.546, 5.651], [7.707, 10.433, 16.836], [7.261, 4.64, 19.11], [3.179, 4.714, 22.744], [5.624, 8.209, 22.791], [7.295, 1.167, 19.12], [5.944, 6.457, 20.979], [7.061, 1.209, 21.259], [1.745, 6.424, 17.432], [3.223, 6.454, 20.783], [1.368, 7.843, 15.244], [2.098, 8.289, 19.107], [8.478, 9.956, 20.782], [7.062, 4.708, 21.265], [8.432, 8.209, 22.74], [3.178, 1.21, 22.734], [1.813, 8.206, 21.261], [5.62, 1.204, 22.784], [0.934, 4.503, 17.294], [4.603, 1.223, 18.909], [2.243, 10.158, 13.889], [8.654, 9.903, 18.651], [4.663, 6.079, 17.072], [8.426, 1.211, 22.736], [5.67, 2.295, 14.199], [0.949, 8.283, 17.337], [9.726, 6.456, 22.368], [7.104, 6.252, 17.213], [1.813, 4.708, 21.265], [4.478, 9.955, 22.363], [5.943, 2.959, 20.977], [0.698, 9.957, 20.981], [6.064, 1.318, 17.499], [2.099, 1.185, 19.156], [5.623, 4.704, 22.795], [2.132, 2.839, 17.212], [8.472, 2.962, 20.783], [4.475, 6.455, 22.371], [1.81, 1.209, 21.263], [3.222, 2.965, 20.784], [8.595, 6.553, 18.65], [7.064, 8.206, 21.264], [3.549, 3.015, 18.733], [0.694, 6.456, 20.974], [9.781, 4.851, 18.566], [4.539, 8.111, 18.556], [8.804, 9.51, 14.226], [8.725, 3.018, 18.701], [8.43, 4.714, 22.741], [3.226, 9.954, 20.778], [0.693, 2.957, 20.974], [2.123, 10.005, 17.191], [10.063, 9.915, 16.946], [2.078, 4.598, 19.118], [9.847, 1.195, 18.827], [0.897, 1.2, 17.502], [7.388, 8.286, 19.048], [9.725, 9.956, 22.37], [3.369, 6.405, 18.685], [0.374, 8.205, 22.791], [0.369, 1.209, 22.792], [4.475, 2.957, 22.37], [4.577, 4.791, 19.19], [0.373, 4.705, 22.791], [10.02, 2.929, 16.944], [3.182, 8.208, 22.733], [3.575, 9.938, 18.638], [9.724, 2.958, 22.368], [5.493, 7.936, 16.685], [5.61, 5.512, 11.897], [2.87, 8.396, 13.892], [5.949, 9.956, 20.971], [8.472, 6.459, 20.782], [1.658, 1.249, 14.172], [8.35, 1.602, 14.929], [0.891, 4.886, 15.403], [8.015, 6.324, 15.656], [7.095, 1.494, 13.633], [6.96, 7.861, 12.138], [3.082, 2.196, 14.47], [0.293, 6.455, 15.092], [5.108, 10.033, 17.099], [8.292, 4.715, 15.146], [10.012, 6.695, 13.603], [8.643, 3.176, 15.759], [4.178, 8.169, 15.283], [9.584, 6.865, 16.414], [9.07, 10.551, 15.562], [0.11, 5.057, 11.492], [6.992, 7.675, 15.047], [7.341, 8.721, 13.614], [5.132, 3.19, 17.384], [5.827, 4.846, 17.883], [9.897, 8.156, 18.717]]}, "run_times": ["melt and quench of 2 cells with the learned potential PET-MAD, 64 runs (165 atoms): 2,256 to 6,742 s each on 4 vCPUs (AMD EPYC, Intel Xeon).", "r²SCAN relaxation, 128 runs (165 atoms): 96 to 715 s each on 16 vCPUs (AMD EPYC, Intel Xeon).", "HSE06 single point, 4 runs (165 atoms): 383 to 537 s each on 16 vCPUs (AMD EPYC)."]}